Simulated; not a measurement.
{"film": "amorphous In–Ga oxide (In:Ga = 1:1)", "defect": "an oxygen vacancy", "series": "Oxygen vacancies in amorphous In–Ga oxide (In:Ga = 1:1), from site to site", "method": "Plane-wave PAW DFT in our DFT code, at the one k-point (¼, ¼, ¼) and at the film's own fixed lattice. r²SCAN found the structures, with the middle of a smooth cutoff at 330 eV in the searches and then at 540 eV. HSE06, DD-PBE0 and HISS are single points at those structures, at 510 eV. DD-PBE0 has 1/ε∞ = 0.275 of exact exchange, by the film's calculated ε∞, and HISS is a double range-separated hybrid. An even number of electrons was relaxed without spin, and then tested for a lower magnetic state in r²SCAN, but in the hybrids only at saddles with a narrow gap. \"HSE06, relaxed\" is no single point, but has each structure converged again in HSE06. At each charge DFT relaxed starting structures about the site, and for a full shell that stayed there a learned potential proposed more. The lowest form at the site was taken, which needn't be the lowest in the cell. Where hops were searched, it then settled, step by step, into any lower minimum that it reaches with its electrons kept, either over less than 0.2 eV or, if that minimum is no hop away, by a way no higher than its lowest hop. Values are for the settled form unless they say otherwise. A vacancy lies at that O site of the perfect film which is left over when all O are matched to those by the least movement, so it can move while trapped electrons stay on some of the same metals. An ionised one often settles at another site, and its main level then includes that move. Annealing, which wasn't done, would let an ionised one find lower sites and the glass close up further about it, and so raise its levels. A formation energy has the Fermi level at the conduction edge, counts O from ½O₂ and H from ½H₂ at rest, and has Kumagai and Oba's correction for a charge's images. A level (q/q′) is the Fermi level at which those charges tie. Levels are counted from the same method's conduction edge in the perfect cell, with its atoms at rest, so a negative one is in the gap and a positive one in the band. That edge is at Γ, from a 2×2×2 mesh. Electrons that spread over more than a quarter of the atoms are the band's, and give no value. Atoms' shares and charges, lengths and harmonic wavenumbers are r²SCAN's. A free energy adds the ideal gas and three modes for each atom that comes or goes, and no other change in the film's vibrations or edges. To see whether the glass itself had relaxed, each full shell's form was undone, with any missing O put back in the best of up to 25 holes. A form one hop away wasn't, and may include such a gain. It's the end of one of the lowest few hops, and others may end lower. In, Ga and Zn count as bonded to O within 2.65, 2.35 and 2.5 Å, and to H within 2.45, 2.2 and 2.25. A bond to O is broken or made if it passes that by 0.15 Å on both sides. Coordinates are in Å from the O, the vacant site, the H or the middle of two H.", "film's_making": "The film is modelled by 8 cubic, periodic and stoichiometric cells of 180 atoms, with no surface and no hydrogen of their own. A learned potential cooled each from a melt, at 10 K/ps from 1,900 to 700 K, at no pressure. r²SCAN relaxed the cells to zero pressure, though a cube keeps a shear stress of about 1 GPa, and aged them: it put a vacancy (neutral, and +2) or a proton at each O, or a hydride beside each metal atom, relaxed, undid that and relaxed again, and kept any form that was over 0.04 eV lower with no O–O or metal–metal bond. A wider search can still find lower ones. A sputtered or ALD film isn't made so, and its structure may differ.", "known_errors": "At 34 sites r²SCAN's search was repeated with twice the effort and another seed. Of their 60 forms, 49 kept their energy within 0.05 eV. Seven came out lower, by up to 0.4 eV (about 30% of r²SCAN's gap), and four higher, by up to 0.75. Forms in five compositions were relaxed again in cells eight times as large, in r²SCAN at the lower cutoff and with no new search. Some bare vacancies then gave their electrons to the band, and fell by 0.4 to 1.5 eV (30% of r²SCAN's gap or more), so the small cell can hold forms that a film wouldn't. They were all three neutral ones whose filled level lay within 0.3 eV of the conduction edge, three of 13 from there to 0.7, and seven of nine at +1 within 0.6, but none of 13 deeper forms. With electrons kept at the defect, 39 levels moved by 0.05 eV (root mean square; 4% of that gap), and 81 formation energies by 0.06, but 20 others, in which more than five atoms move over 0.5 Å, by 0.18 (15%). At the same structures, 16 r²SCAN levels differed in VASP by 0.04 eV, and 40 formation energies by 0.07 (root mean squares; 3 and 5% of the gap). From each method's conduction edge, 29 levels lay on average 0.57 eV higher in r²SCAN than in the RPA with G₀W₀'s edge, and 0.40 higher in HSE06 (19 and 14% of G₀W₀'s gap). DD-PBE0's and HISS's differed from the RPA's by 2 and 5% of it (root mean squares), though their gaps are 17% wider. Where the ionised vacancy barely stays at its site, how far it settles depends on the search. ", "lab_check": "We found no measured thermodynamic level or formation energy of this defect in an amorphous film, so those and their trends with composition are unchecked. In crystalline ZnO, each method makes the vacancy deep, with no stable +1 charge, as is observed. Its filled level's depth there was 32% (1.0 eV) less than its absorption peak's energy in HSE06, which misses our bar of 0.8 eV, and 9 to 11% less in DD-PBE0 and HISS. With no bar set, 53 neutral vacancies' filled levels in amorphous InGaZnO₄ were compared with the mean optical depths of states in two sorts of transistor, which were put down to vacancies only by comparison with DFT. On average HSE06's were 17 and 31% too shallow, DD-PBE0's 36 and 13% too deep, and HISS's within 15%. HSE06's gap of amorphous InGaZnO₄ is 21% under measured ones, and DD-PBE0's and HISS's are 8 to 9% over.", "cell": {"atoms": "In36 Ga36 O108", "side_Å": 13.2, "film's_density_g/cm³": 6.02}, "site": "cell 3, site 88 (In4), an O that was chosen at random, apart from its cell's others", "that_O_in_the_perfect_film": {"its_metals_(and_how_many_O_each_has)": "In at 2.14 Å (5 O), In at 2.18 Å (5 O), In at 2.23 Å (6 O), In at 2.27 Å (6 O)", "Bader_charge_e": -1.28, "electron's_potential_energy_over_the_mean_at_O_eV": -0.12, "atoms_within_3.5_Å_xyz": "O 0.00 0.00 0.00; In 1.34 0.26 1.65; In -0.43 1.91 -0.95; In 0.67 -1.15 -1.79; In -2.10 -0.86 -0.08; O -0.30 1.22 2.55; O -1.23 -1.87 -1.76; O -2.42 1.10 -1.07; O 0.15 0.87 -2.80; O 2.52 -0.11 -1.55; O 2.80 -1.19 1.15; O 2.63 1.93 0.76; O -0.20 3.35 0.65; O -2.14 -2.40 1.33"}, "cell's_gap_eV": {"r²SCAN": 1.75, "HSE06": 2.8, "DD-PBE0": 3.75, "HISS": 3.79, "HSE06, relaxed": 2.83}, "calculated_static_permittivity_in_the_correction": 12.9, "charges": [{"charge": "+2", "starting_structures": "28, of which 6 went to another place or bonding", "has_settled_at_another_O_site": {"its_metals_(and_how_many_O_each_has)": "Ga at 1.84 Å (4 O), In at 2.08 Å (5 O), In at 2.10 Å (5 O)", "Bader_charge_e": -1.3, "electron's_potential_energy_over_the_mean_at_O_eV": 0.32}, "from_the_chosen_site_Å": 2.84, "film's_change": {"furthest_move": "O by 2.02 Å", "move_over_0.5_Å": "8 O, 6 In and 2 Ga", "bonds_broken": "9 In–O and 5 Ga–O", "bonds_made": "11 In–O and 3 Ga–O"}, "atoms_within_3.5_Å_xyz": "In -1.77 -0.80 0.50; O 0.06 -1.14 -1.67; O 2.00 -0.78 1.11; O -2.08 1.29 -0.31; O -0.28 -2.28 1.02; Ga -0.62 2.46 -0.24; In 1.34 -2.18 -0.40; O 0.29 2.04 -1.78; O 0.11 2.45 1.45; In 1.07 0.28 -2.81; O -2.01 0.28 2.31; Ga -0.77 1.58 2.82; In 1.01 -1.75 2.74; O -3.05 -1.00 -1.22", "formation_energy_eV": {"r²SCAN": 1.81, "HSE06": 1.87, "DD-PBE0": 2.71, "HISS": 2.86, "HSE06, relaxed": 1.96}, "of_which_the_images'_correction_in_r²SCAN_eV": 0.41, "formation_energy_at_the_chosen_site,_before_it_settles_eV": {"r²SCAN": 3.77, "HSE06": 3.84, "DD-PBE0": 4.66, "HISS": 4.8, "HSE06, relaxed": 3.92}}, {"charge": "+1", "starting_structures": "4, of which 4 gave electrons to the conduction band", "no_form": "r²SCAN found none here, and the hybrids weren't tried."}, {"charge": "0", "starting_structures": "32, of which 9 gave electrons to the conduction band", "trapped_electrons": {"of_the_highest_filled_level": "In with 4 O has 19% (and gains 0.58 e), In with 4 O has 16% (and gains 0.49 e)", "closest_of_those_metals": "In–In at 2.94 Å, against 3.55 in the perfect film"}, "film's_change": {"furthest_move": "In by 1.52 Å", "move_over_0.5_Å": "5 In and 3 O", "bonds_broken": "8 In–O", "bonds_made": "6 In–O and 1 Ga–O"}, "atoms_within_3.5_Å_xyz": "In 0.37 1.68 -0.29; In 0.89 -0.29 1.83; O -2.05 1.06 -0.72; In -2.30 -0.93 -0.04; In 0.49 -1.27 -2.16; O 2.12 -0.04 -1.57; O -1.27 -2.03 -1.59; O -0.40 1.27 2.76; O -0.46 0.47 -3.01; O 2.74 -1.20 1.11; O 2.55 2.23 0.50", "trapped_electrons'_Kohn–Sham_level_eV": {"r²SCAN": -0.7, "HSE06": -1.24, "DD-PBE0": -2.06, "HISS": -1.72, "HSE06, relaxed": -1.35}, "formation_energy_eV": {"r²SCAN": 3.92, "HSE06": 3.63, "DD-PBE0": 3.71, "HISS": 4.16, "HSE06, relaxed": 3.64}, "a_lower_form_one_hop_away": {"hop": "the vacancy moves", "barrier_in_r²SCAN_eV": 1.6, "formation_energy_eV": {"r²SCAN": 3.47, "HSE06": 3.27, "DD-PBE0": 3.34, "HISS": 3.79, "HSE06, relaxed": 3.26}}}], "level_(+2/0)_from_the_conduction_edge_eV": {"r²SCAN": 1.06, "HSE06": 0.88, "DD-PBE0": 0.5, "HISS": 0.65, "HSE06, relaxed": 0.84}, "that_level_with_the_lower_forms_one_hop_away_eV": {"r²SCAN": 0.83, "HSE06": 0.7, "DD-PBE0": 0.32, "HISS": 0.46, "HSE06, relaxed": 0.65}, "stable_charge_at_the_conduction_edge,_before_any_hop": {"r²SCAN": "+2", "HSE06": "+2", "DD-PBE0": "+2", "HISS": "+2", "HSE06, relaxed": "+2"}, "those_methods_agree_on_it": true, "levels_with_every_charge_at_the_chosen_site_eV": {"(+2/0)": {"r²SCAN": 0.08, "HSE06": -0.1, "DD-PBE0": -0.47, "HISS": -0.32, "HSE06, relaxed": -0.14}}, "notes": ["At charge +2, it settled further once its search was pooled with another in this cell.", "At charge +2, the film doesn't go back once the defect is undone, but in r²SCAN stays 0.18 eV over where it began.", "At charge 0, the film doesn't go back once the defect is undone, but in r²SCAN stays 0.12 eV over where it began."], "note_on_the_runs": "A run of rough relaxations has up to four, with the time of all and the steps of the longest.", "run_times": ["rough r²SCAN relaxations of a search, in our DFT code, 42 runs (179 to 180 atoms): 62 to 795 s each on 8 vCPUs (AMD EPYC, Intel Xeon).", "relaxations with a learned potential, and not DFT, 2 runs (179 atoms): 6 to 8 s each on one shared H100.", "rough r²SCAN relaxations of a search, in our DFT code, 8 runs (179 to 180 atoms): 206 to 1,195 s each on 4 vCPUs (AMD EPYC, AMD EPYC 9755).", "r²SCAN relaxation and single point, in our DFT code, 5 runs (179 to 180 atoms): 175 to 326 s each on 8 vCPUs (AMD EPYC, Intel Xeon).", "single points in HSE06, DD-PBE0, HISS, with the search for lower states, in our DFT code (179 atoms): 43 s on one H100.", "HSE06 relaxation and single point, in our DFT code (179 atoms): 22 s on one H100.", "single points in HSE06, DD-PBE0, HISS, with the search for lower states, in our DFT code, 3 runs (179 to 180 atoms): 43 to 54 s each on one H200.", "HSE06 relaxation and single point, in our DFT code, 3 runs (179 to 180 atoms): 22 to 29 s each on one H200.", "the molecule O₂ in each method, in our DFT code (2 atoms): 256 s on 8 vCPUs (AMD EPYC).", "r²SCAN force constants by finite differences, in our DFT code (180 atoms): 282 s on 8 vCPUs (AMD EPYC).", "r²SCAN relaxation and single point, in our DFT code (180 atoms): 14 s on one H200.", "single points in r²SCAN, HSE06, DD-PBE0, HISS, with the search for lower states, in our DFT code (180 atoms): 140 s on one H200.", "single points in HSE06, with the search for lower states, in our DFT code (180 atoms): 39 s on one H200."]}